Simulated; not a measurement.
{"formula": "Cd2Ge2As3P", "space_group": "C2", "property": "point defect", "of": {"defect": "Sb on Ge's site"}, "method": {"name": "HSE06 supercell at one k-point, with the atoms held where r²SCAN+rVV10 left them after a search in PBEsol, and corrected for its size", "program": "VASP 6.6.1, with our DFT code for the band gap and the permittivities, and pydefect 0.10.1 for the correction", "known_error": "Twenty donors' levels were 0.13 eV from measured ones on average, but the eight deeper than 0.1 eV were 0.3 off and the worst 1.2."}, "notes": ["Only the nearest neighbours are listed, so longer bonds may be left out.", "A shallow level's depth isn't the hybrid's own, since the model takes its mass and permittivity from the study in r²SCAN."], "caution": "Some of these results are doubtful; see the notes after them.", "structure": {"cell": {"a": 12.538, "b": 5.921, "c": 5.879, "beta": 117.47}, "sites": [["Cd", "4c", 0.1205, 0, 0.8608], ["Ge", "4c", 0.1236, 0.5125, 0.3781], ["As", "2a", 0, 0.2878, 0], ["As", "4c", 0.2505, 0.2608, 0.7244], ["P", "2b", 0, 0.7225, 0.5]], "relaxed_in": "r²SCAN+rVV10", "starting_structure": "a calculated one from the Open Quantum Materials Database"}, "values": {"host_band_gap_eV": 0.82, "stable_charges": [1, 0], "transition_levels": [{"charges": "+1/0", "above_valence_band_eV": 0.82, "below_conduction_band_eV": 0.0, "kind": "shallow donor"}]}, "ground_state": {"method": "r²SCAN+rVV10", "program": "our DFT code", "energy_above_hull_meV_per_atom": 2, "magnetic_order": "none"}, "notes_on_the_results": {"notes": ["Charges from +1 to −1 were calculated, in a supercell of 48 atoms whose images lie 10.9 Å apart. There, at one mean-value k-point, away from Γ, VASP relaxed ten defect structures with PBEsol, and then, with r²SCAN+rVV10, the best at each charge that the defect held. A relaxation stops, often at its first step in the second functional, once it is predicted to gain under 4 meV more in the first or 8 meV in the second, and that gain is counted. One that runs out of steps may have up to 50 meV left. The size correction (after Kumagai and Oba) uses a static permittivity of 13.7 to 14.2 by axis, from our DFT code's perturbation theory with r²SCAN. That functional gives this crystal a direct gap of only 0.45 eV, so the permittivity is a rough one, from a coarse k-mesh that avoids the points of high symmetry.", "VASP then ran HSE06 on two of the defect's structures and on the perfect cell, with the atoms held. Those are the states that were stable in r²SCAN or might become so, and the hybrid hasn't tested any other charge. The valence-band top is the perfect cell's highest level, moved by r²SCAN's step from its k-point to the true top, and the gap of 0.8 eV is HSE06's by our DFT code.", "As the Fermi level rises through the gap, the defect's charge goes from +1 to 0. (+1/0) is shallow: no deeper state of its electron was found, and a hydrogen-like model with a calculated band mass of 0.07 free-electron masses binds it by under 0.01 eV. No negative state was found to be stable in the gap.", "Counting from the valence-band top, the study from r²SCAN+rVV10's energies, in the same gap, has (+1/0) shallow, under 0.01 eV from the conduction-band bottom by a hydrogen-like model.", "At a charge of +1, it has 1 P at 2.50 Å and 3 As at 2.60 Å, where Ge had 1 P at 2.34 Å and 3 As at 2.43 Å.", "The remaining notes are on the crystal's structure and ground state.", "In r²SCAN+rVV10, a gap as narrow as this crystal's is often half the real one, or less."]}, "run_times": {"this_property": ["Our DFT code, r²SCAN single point, 2 runs (8 atoms): 12 s (48 k-points) and 16 s (200 k-points) on 4 vCPUs (Intel Xeon 6975P-C).", "Our DFT code, r²SCAN single point with band energies, 3 runs (8 atoms): from 11 s (135 k-points, bands at 5 k-points) to 31 s (135 k-points, bands at 172 k-points) on 4 vCPUs, summing to 60 s.", "Our DFT code, HSE06 single point with band energies (8 atoms, 75 k-points, bands at 2 k-points): 69 s on 16 vCPUs (AMD EPYC).", "Our DFT code, r²SCAN DFPT permittivity and Born charges with their ground state (8 atoms, 50 k-points): 1.9 min on 16 vCPUs (AMD EPYC).", "Our DFT code, r²SCAN DFPT Γ-point phonons with their ground state (8 atoms, 50 k-points): 13 min on 16 vCPUs (AMD EPYC).", "pydefect, finite-size charge corrections, 15 runs: 2 to 3 s each on 4 vCPUs, summing to 33 s.", "Its runs, timed or not, include those on the perfect crystal, and the semilocal search for the defect's structures."]}}